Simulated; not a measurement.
{"material": "amorphous HfO₂ on Si", "family": "amorphous insulators on silicon, germanium and other cubic channels", "design": {"channel": "Si", "host": "Hf", "guest": null, "share": 0.5, "nitrogen": 0}, "what": "band alignment of amorphous HfO₂ and Si(001), as the mean of 10 stacks", "method": "A stack is periodic, with two abrupt interfaces on Si(001), and has no native oxide, interlayer, hydrogen or fixed charge. The insulator has just enough extra anions to take the electrons of the faces' cut bonds. The insulator was melted and quenched between the faces by the learned potential PET-MAD, with every mass set to 25 u, under restraints that keep the channel whole, its back bonds free of anions, the anions apart and the film unpolarised. Then r²SCAN relaxed it for up to about eight steps at one k-point, with the channel's inner planes held, and lined up the two sides by the potentials at their atoms. The insulator's edges are medians over 6 cells of the glass alone, which PET-MAD quenched and r²SCAN relaxed. They are from PBE0 with 1/ε∞ of exact exchange, in one snapshot of PET-MAD's zero-point and 300 K vibrations. The channel's edges are HSE06's at r²SCAN's lattice, with the valence edge raised as spin–orbit coupling raises r²SCAN's. The code is our DFT code, but for the channel's lattice and spin–orbit shift and the glass's ε∞, which are VASP's. The optical permittivity is from r²SCAN in VASP.", "check_against_measurements": {"summary": "This method failed its check, against internal photoemission from one group on 12 channels and photoemission from seven groups on silicon. Between channels, a change in the insulator's conduction edge over the channel's valence edge was 0.68 eV off (root mean square), where 0.5 was allowed and predicting no change gives 0.70. A change of insulator was 0.69 eV off for electrons, against 0.64, and 0.87 for holes, against 0.92. Without silica, both were about twice as far off as predicting no change. Against internal photoemission, the conduction edges of insulators other than silica lay 0.5 eV too low on silicon, on average, and 0.5 eV too high on germanium. Barriers for holes were 0.7 eV too high on average, and Al₂O₃'s and HfO₂'s on silicon 0.9 to 2.3 eV too high. Nine of the alloy channels weren't compared, SiGe among them. The channel's gap, which the barrier for electrons subtracts, is unchecked, as are the density, the permittivity and the bonds.", "properties": {}}, "caveats": ["The potential feels no long-range field, and it sets where the ions near the interface end up, and so the interface's dipole. Melting eight pairs again in r²SCAN moved their mean barriers by up to 0.7 eV, and the standard errors leave that out.", "A stack has a gap if r²SCAN gives it over 0.3 eV at its one k-point. The others are averaged in, and the mean is unsound if they are the majority.", "By our own rule, a cell is partly crystallised if its cations' strongest Bragg peak is over half a perfect crystal's. Glassy ones have 0.15 to 0.4 of it, and some lie between.", "The hybrid's gaps of these glasses can miss those of real films by about 2 eV either way. Silica's is 9.9 eV against a measured 8.9 (Afanas'ev and Stesmans, 2000)."], "against_photoemission": "In this design's mean, the insulator's conduction edge over the channel's valence edge is 0.30 eV below the median of 3 series of measurements (whose values span 0.1 eV), and the barrier for holes is 0.92 eV above the median of 6 series of measurements (whose values span 0.6 eV).", "percent_of_stacks_with_a_gap": 100.0, "channel_gap_ev": 1.117, "values": {"electron_barrier_ev": 1.608, "hole_barrier_ev": 3.508, "insulator_gap_ev": 6.232, "density_g_cm3": 8.912, "optical_permittivity": 4.128}, "standard_errors_of_sampling": {"electron_barrier_ev": 0.095, "hole_barrier_ev": 0.117, "insulator_gap_ev": 0.142, "density_g_cm3": 0.178, "optical_permittivity": 0.071}, "standard_deviation_between_stacks_ev": 0.239, "with_the_glass_edges_from": {"r2scan": {"electron_barrier_ev": 0.953, "hole_barrier_ev": 2.582}, "hse06": {"electron_barrier_ev": 1.358, "hole_barrier_ev": 3.286}, "dielectric_dependent_pbe0_at_rest": {"electron_barrier_ev": 1.713, "hole_barrier_ev": 3.596}}, "partly_crystallised_but_counted_with_the_rest": {"stacks": "1 of 10", "cells_of_the_glass": "0 of 6"}, "definitions": "The barrier for holes is the channel's valence edge less the insulator's, and that for electrons is the insulator's conduction edge less the channel's. By our own rule, the glass's valence edge passes over one filled level for every 20 anions, which in oxides usually puts it 0.2 to 0.7 eV under the highest, and with nitrogen can put it further. Its conduction edge passes over up to as many empty levels that are spread over fewer than ten atoms.", "run_times": ["r²SCAN and HSE06 on the channel's crystal in our DFT code (8 atoms): 26 s on 16 vCPUs (Intel Xeon).", "melt, quench and vibrations of the glass with PET-MAD, 6 runs (99 atoms): 858 to 1,550 s each on 4 vCPUs (AMD EPYC, Intel Xeon).", "r²SCAN relaxation of the glass in our DFT code, 6 runs (99 atoms): 121 to 575 s each on 16 vCPUs (AMD EPYC, Intel Xeon).", "levels of the glass in our DFT code, once with HSE06 and twice with dielectric-dependent PBE0, 6 runs (99 atoms): 457 to 883 s each on 16 vCPUs (AMD EPYC, Intel Xeon).", "melt and quench of the insulator on the channel with PET-MAD, 10 runs (215 atoms): 598 to 1,640 s each on 16 vCPUs (AMD EPYC, Intel Xeon).", "r²SCAN relaxation of the stack in our DFT code, 10 runs (215 atoms): 132 to 196 s each on 16 vCPUs (AMD EPYC, Intel Xeon)."]}